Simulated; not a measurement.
{"formula": "C14H9Cl2N", "space_group": "P-1", "property": "refractive index and optical absorption", "method": {"name": "r²SCAN+rVV10 by independent particles, moved to HSE06's gap, without excitons, local fields, phonons or spin–orbit coupling", "program": "dft", "known_error": "In our tests on three crystals of molecules or rare-gas atoms the refractive index was 6 to 9% too high, partly because their relaxed cells are denser than the measured ones."}, "notes": ["Local fields, which are strong in a molecule or a molecular ion, would lower the index most along its bonds, and can halve the birefringence.", "The onsets rest on HSE06's gap, which is too narrow in such crystals, and leave out excitons, which lower a real edge and so take back much of that error, or reverse it. In our two tests, that gap lay 0.3 and 0.4 eV above the measured edge of absorption.", "The remaining notes are on the crystal's structure and ground state.", "In a crystal of molecules, the gap in r²SCAN+rVV10 was typically 35 to 45% narrower than by G₀W₀ in our tests."], "values": {"refractive_index_at_long_wavelengths": 1.95, "electronic_permittivity": 3.79, "refractive_index_at_589_nm": 2.05, "refractive_index_at_589_nm_by_polarisation": {"at 32° from b": 1.61, "at 19° from a": 2.07, "at 27° from c": 2.39}, "birefringence_at_long_wavelengths": 0.626, "birefringence_at_589_nm": 0.777, "abbe_number": 11, "onset_of_direct_absorption_at_1_per_μm_eV": 3.44, "onset_above_band_gap_eV": 0.11, "onset_of_direct_absorption_at_10_per_μm_eV": 3.67, "direct_absorption_at_589_nm_per_μm": 0, "efficiency_of_an_ideal_solar_cell_0.5_μm_thick_by_direct_absorption_percent": 1.4}, "structure": {"cell": {"a": 6.801, "b": 8.074, "c": 10.525, "alpha": 78.08, "beta": 76.53, "gamma": 85.67}, "sites": [["C", "2i", 0.0116, 0.1778, 0.3211], ["C", "2i", 0.0451, 0.2487, 0.5317], ["C", "2i", 0.0784, 0.3113, 0.7271], ["C", "2i", 0.0947, 0.1065, 0.208], ["C", "2i", 0.1153, 0.61, 0.2465], ["C", "2i", 0.1308, 0.1775, 0.4156], ["C", "2i", 0.154, 0.6802, 0.4519], ["C", "2i", 0.1886, 0.7504, 0.6579], ["C", "2i", 0.1962, 0.5328, 0.128], ["C", "2i", 0.2297, 0.6087, 0.339], ["C", "2i", 0.2685, 0.682, 0.5488], ["C", "2i", 0.2888, 0.0383, 0.1888], ["C", "2i", 0.3284, 0.1082, 0.3934], ["C", "2i", 0.4065, 0.0394, 0.282], ["H", "2i", 0.003, 0.1066, 0.1363], ["H", "2i", 0.0794, 0.482, 0.0933], ["H", "2i", 0.2761, 0.7511, 0.7316], ["H", "2i", 0.312, 0.4357, 0.1453], ["H", "2i", 0.3503, 0.9822, 0.1022], ["H", "2i", 0.3812, 0.5519, 0.3236], ["H", "2i", 0.4223, 0.6301, 0.5319], ["H", "2i", 0.4168, 0.1095, 0.4662], ["H", "2i", 0.442, 0.017, 0.7323], ["N", "2i", 0.1573, 0.2462, 0.6227], ["Cl", "2i", 0.2292, 0.2986, 0.8434], ["Cl", "2i", 0.3224, 0.6908, 0.9882]], "relaxed_in": "r²SCAN+rVV10", "starting_structure": "a measured one from the Crystallography Open Database"}, "ground_state": {"method": "r²SCAN+rVV10", "program": "dft", "energy_above_hull_meV_per_atom": 222, "magnetic_order": "none"}, "notes_on_the_results": {"notes": ["Every transition is moved up by 0.65 eV, which makes the least direct gap 3.40 eV, as in HSE06. The band gap in HSE06 is 3.32 eV, and without phonons nothing is absorbed between the two.", "The transition across r²SCAN+rVV10's least direct gap, at Γ, is forbidden or nearly so: its Kane energy 2|p|²/m is under 0.01 eV. The first transition at that point whose mean Kane energy is 1 eV or more lies 0.26 eV higher.", "Some polarisation reaches 1 per μm at 3.41 eV, and at 3.71 eV all of them do, a spread of 0.30 eV. The first polarisation lies at 15° from c and the last at 38° from b, 68° apart.", "Up to 10 eV, the mean ε₂, smoothed by 0.1 eV, has peaks of 7.6 at 4.3 eV, 1.5 at 6.4 eV, 1.6 at 7.2 eV and 1.2 at 9.2 eV.", "The remaining notes are on the crystal's structure and ground state.", "Its volume ends 6% smaller than in the measured structure from which it began. The calculation leaves out thermal and zero-point expansion."]}, "run_times": {"this_property": ["HSE06 single point with band energies (52 atoms, 24 k-points, bands at 5 k-points): 44 s on 32 vCPUs (AMD EPYC).", "r²SCAN+rVV10 single point with independent-particle optics (52 atoms, 36 k-points, 214 bands, k·p interpolation between the k-points): 48 s on 16 vCPUs (AMD EPYC).", "r²SCAN+rVV10 single point with independent-particle optics (52 atoms, 36 k-points, 1 k-point for the optics, 74 empty bands): 28 s on 16 vCPUs (AMD EPYC).", "Together these used 44 vCPU-minutes."]}}